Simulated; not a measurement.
{"formula": "Ni8GeAs2", "space_group": "C2/m", "property": "electric field gradients and quadrupole couplings", "method": {"name": "r²SCAN", "program": "our DFT code", "known_error": "In our tests on 74 crystals, 83 quadrupole couplings of various elements lay typically 10% from the measured ones, and within 25% four times in five, though small ones can be far off."}, "notes": ["The gradients are for atoms at rest. Vzz is the tensor's principal value of largest size. A coupling is the size of eQVzz/h, for the isotope's tabulated quadrupole moment Q (Stone, IAEA, INDC(NDS)-0833, 2021). A site's number counts its element's sites in the structure's order.", "The gradient at Ni1, Ni2, Ni3 and Ni4 is less sure than the known error says. In our repeats of gradients over 0.3 × 10²¹ V/m² that passed our other checks, our DFT code's and VASP's sizes differed by over a quarter at 17 of 48 sites of Ni and 12 of 44 of Ir, against 4% of all others."], "caution": "Some of these results are doubtful; see the notes after them.", "values": {"sites": {"Ni1": {"Vzz_1e21_V_per_m2": -2.52, "asymmetry": 0.15, "isotope": "61Ni", "quadrupole_coupling_size_MHz": 9.88, "highest_NQR_line_MHz": 4.96}, "Ni2": {"Vzz_1e21_V_per_m2": 1.33, "asymmetry": 0.32, "isotope": "61Ni", "quadrupole_coupling_size_MHz": 5.2, "highest_NQR_line_MHz": 2.64}, "Ni3": {"Vzz_1e21_V_per_m2": -1.45, "asymmetry": 0.28, "isotope": "61Ni", "quadrupole_coupling_size_MHz": 5.66, "highest_NQR_line_MHz": 2.87}, "Ni4": {"Vzz_1e21_V_per_m2": 2.58, "asymmetry": 0.48, "isotope": "61Ni", "quadrupole_coupling_size_MHz": 10.1, "highest_NQR_line_MHz": 5.24}, "Ge": {"Vzz_1e21_V_per_m2": -6.38, "asymmetry": 0.48, "isotope": "73Ge", "quadrupole_coupling_size_MHz": 30.3, "highest_NQR_line_MHz": 4.95}, "As": {"Vzz_1e21_V_per_m2": -3.45, "asymmetry": 0.84, "Vzz_axis": "at 21° to its shortest bond (to Ni)", "isotope": "75As", "quadrupole_coupling_size_MHz": 26.0, "highest_NQR_line_MHz": 14.4}}}, "structure": {"cell": {"a": 13.054, "b": 3.701, "c": 5.728, "beta": 112.93}, "sites": [["Ni", "4i", 0.0891, 0, 0.4553], ["Ni", "4i", 0.1724, 0, 0.9344], ["Ni", "4i", 0.3288, 0, 0.7464], ["Ni", "4i", 0.469, 0, 0.2347], ["Ge", "2a", 0, 0, 0], ["As", "4i", 0.3123, 0, 0.3265]], "relaxed_in": "r²SCAN", "starting_structure": "a calculated one from the Alexandria database"}, "ground_state": {"method": "r²SCAN", "program": "our DFT code", "energy_above_hull_meV_per_atom": 39, "magnetic_order": "none"}, "notes_on_the_results": {"notes": ["By Löwdin's projections, As's p orbital along the axis of Vzz holds 1.32 electrons, and the two across it 1.28 each on average. These counts move charge from anions to cations, so they compare only between sites with like neighbours, and to about 0.03 electron. In our tests an imbalance of under 0.2 electron followed the gradient poorly.", "At Ni1, Ni2, Ni3, Ni4 and Ge, a coarser mesh of k-points may change the gradient by up to a quarter, or by 0.04 × 10²¹ V/m² where it is small.", "Where the asymmetry is near 1, Vzz's sign and axis say little."]}, "run_times": {"this_property": ["Our DFT code, r²SCAN single point with electric field gradients, 2 runs (11 atoms): 25 s (800 k-points) and 42 s (1,536 k-points) on 16 vCPUs (AMD EPYC).", "Our DFT code, r²SCAN single point (11 atoms, 800 k-points): 36 s on 16 vCPUs (AMD EPYC).", "Together these used 27 vCPU-minutes."]}}